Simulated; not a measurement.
{"formula": "Ca2CeHfP4", "space_group": "P2/m", "property": "orbital make-up of the electronic states", "method": {"name": "r²SCAN, with Löwdin's projections of the states", "program": "our DFT code", "known_error": "In our tests on 61 crystals, our DFT code and VASP agreed within 0.05 eV on a centre and 1 point on a share nine times in ten, but another choice of orbitals often changes a share by 10 to 60% of itself, and typically moves a centre by 0.1 eV, or by 0.3 for an early metal's d and 0.7 for a metal's p."}, "notes": ["Our DFT code projects the states on free atoms' orbitals, made orthogonal by Löwdin's method, and our own script averages over energy, so counts and shares are approximate.", "A shell's centre is the mean energy of the middle 80% of its filled states, over all its element's atoms, and its marks are the means around their 10% and 90% points. Its count includes its share of the bonds, so a formally empty shell has one too.", "The shares of the highest filled and the lowest empty state are means over any states that are degenerate with them. Those within 0.3 eV can differ, since a flatter band nearby can outweigh that state.", "The rest of the states lies in shells that aren't named, such as most elements' outer s, or in no orbital, as between the atoms. Most metals' empty p shells aren't projected on, so their neighbours' counts and shares take in part of that weight.", "The empty d shell of Ca is projected on for the shares, and not for the counts.", "The d shells of Ca and Ce are wide enough to take in part of the neighbours' states, so their weight in the filled states can be too high.", "These states are calculated without spin–orbit coupling, which would split Ce 4f and Hf 5d.", "The remaining notes are on the crystal's structure and ground state.", "r²SCAN leaves the 4f electron of trivalent Ce at the Fermi level, which can make an insulator a metal. A partly filled 4f shell has several states in r²SCAN, and a calculation can end in one that is up to 0.1 eV per atom above the lowest."], "caution": "The crystal's structure or ground state is in some doubt; see the notes after the results.", "values": {"filled_shells": {"Ce 5d": {"electrons_per_atom": 2.4, "centre_eV": null, "lower_mark_eV": null, "upper_mark_eV": -1.1}, "Ce 4f": {"electrons_per_atom": 1.0, "centre_eV": -0.81, "lower_mark_eV": -2.1, "upper_mark_eV": -0.3}, "Hf 5d": {"electrons_per_atom": 2.7, "centre_eV": null, "lower_mark_eV": null, "upper_mark_eV": -1.3}, "P 3p": {"electrons_per_atom": 4.2, "centre_eV": -1.88, "lower_mark_eV": -3.3, "upper_mark_eV": -0.7}}, "shares_within_0.3_eV_of_the_valence_band_top_percent": {"P 3p": 59, "Ce 4f": 31, "Ca 3d": 4, "Hf 5d": 2, "Ce 5d": 2, "the rest": 2}, "shares_within_0.3_eV_of_the_conduction_band_bottom_percent": {"Ce 4f": 46, "Hf 5d": 18, "Ca 3d": 16, "Ce 5d": 11, "P 3p": 5, "the rest": 4}, "shares_of_the_highest_filled_state_percent": {"P 3p": 51, "Ce 4f": 47, "the rest": 2}, "shares_of_the_lowest_empty_state_percent": {"Hf 5d": 36, "Ca 3d": 33, "Ce 5d": 21, "P 3p": 4, "the rest": 5}}, "structure": {"cell": {"a": 6.907, "b": 3.987, "c": 7.004, "beta": 108.99}, "sites": [["Ca", "1a", 0, 0, 0], ["Ca", "1e", 0.5, 0.5, 0], ["Ce", "1f", 0, 0.5, 0.5], ["Hf", "1g", 0.5, 0, 0.5], ["P", "2m", 0.2574, 0, 0.7286], ["P", "2n", 0.2708, 0.5, 0.2767]], "relaxed_in": "r²SCAN", "starting_structure": "a calculated one from the Alexandria database"}, "ground_state": {"method": "r²SCAN", "program": "our DFT code", "energy_above_hull_meV_per_atom": 20, "magnetic_order": "none"}, "notes_on_the_results": {"notes": ["Part of Ce 5d lies far down, among the s bands, which pull its lower mark down to −9.4 eV, and can pull its centre too, which comes out at −3.06 eV, so neither is given as a value.", "Part of Hf 5d lies far down, among the s bands, which pull its lower mark down to −8.4 eV, and can pull its centre too, which comes out at −2.78 eV, so neither is given as a value.", "Energies are from the valence-band top, and states are counted down to −12 eV, or −17 for Ce 5d, Hf 5d and P 3p. A shell may have gaps between its marks, so its centre is a mean and needn't be a level. Weight in a distant band can pull a mark far out, and the centre too.", "The remaining notes are on the crystal's structure and ground state.", "In r²SCAN, a gap as narrow as this crystal's is often half the real one, or less.", "Its Ce comes out tetravalent, with no moment, which is doubtful in a compound without N, O, F or Cl: in our tests Ce was trivalent in all 30 such compounds that had a gap and a measured structure, though most of their formulas ask for that. So the real crystal, if it exists, may have moments on Ce, and then a narrower gap or none, whatever the method's usual error."]}, "run_times": {"this_property": ["Our DFT code, r²SCAN single point with density of states, 2 runs (8 atoms, 200 k-points, 1,134-point k-mesh for the density of states): 31 to 34 s each on 16 vCPUs (Intel Xeon).", "Of these, the runs added for the analysis of the shells (methods run: r²SCAN) used 8.3 vCPU-minutes.", "Of these, the runs added for the analysis of the band edges (methods run: r²SCAN) used 9.1 vCPU-minutes.", "A calculation may also rest on runs that weren't added for it."]}}